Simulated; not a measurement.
{"formula": "La2Fe3B5", "space_group": "C2", "property": "magnetic ground state among collinear orders", "method": {"name": "r²SCAN", "program": "dft", "known_error": "On metals of V to Ni other than oxides and halides in our tests, it told rightly whether a magnet has a net moment or is an antiferromagnet in 82 of 96, made strong magnets' net moments 14% too large on average, and gave moments to 13 of 22 that have no magnetic order. Its competing phases and elements may have used any of our builds. Put on one zero, their energies agreed within 0.13 meV per atom in nine of ten, but about one magnetic run in fifty ended in another state."}, "notes": ["The moments are spins alone, and a site's is that within a sphere whose radius is about 0.4 of its atom's shortest bond.", "A label such as Fe1 counts that element's sites, in the structure's order.", "r²SCAN puts the magnetic metals Cr, Fe and Co too low in energy beside many of their compounds, so one that has been made can seem unstable, most of all where that element is among its competing phases.", "Plain r²SCAN's moments in the antiferromagnetic metals that we tested were about right where the measured ones are large, but 1 to 2 μB too high where those are about 2 μB or less. Plain r²SCAN also gives moments, small or large, to many metals that have no magnetic order."], "caution": "Some of these results are doubtful; see the notes after them.", "values": {"magnetic_order": "antiferromagnetic", "kind_of_order_is_decided_in_this_method": true, "net_moment_μB_per_formula_unit": 0.0, "site_moments_μB": {"Fe1": [1.79, -1.79], "Fe2": [1.22, -1.22, 1.11, -1.11], "B3": [0.04, -0.04, 0.0]}, "list_of_orders": [{"order": "the ground state's order (spins opposed in half of the Fe2–Fe2 pairs at 2.75 Å, none of the Fe1–Fe2 pairs at 2.89 Å and all of the Fe2–Fe2 pairs at 3.78 Å)", "energy_meV_per_magnetic_atom": -66}, {"order": "spins opposed in half of the Fe2–Fe2 pairs at 2.75 Å, none of the Fe1–Fe2 pairs at 2.89 Å and none of the Fe2–Fe2 pairs at 3.78 Å (0.6 to 1.8 μB on Fe)", "energy_meV_per_magnetic_atom": -54}, {"order": "spins opposed in all of the Fe2–Fe2 pairs at 2.75 Å, all of the Fe1–Fe2 pairs at 2.89 Å and none of the Fe2–Fe2 pairs at 3.78 Å (0.6 to 1.4 μB on Fe)", "energy_meV_per_magnetic_atom": -12.3}, {"order": "parallel spins (1.3 μB on only 1/3 of the Fe)", "energy_meV_per_magnetic_atom": 0}]}, "structure": {"cell": {"a": 10.584, "b": 3.877, "c": 7.754, "beta": 124.93}, "sites": [["La", "4c", 0.1734, 0, 0.7632], ["Fe", "2a", 0, 0.8012, 0], ["Fe", "4c", 0.1359, 0.5126, 0.4135], ["B", "2b", 0, 0.5089, 0.5], ["B", "4c", 0.0274, 0.2918, 0.1234], ["B", "4c", 0.1402, 0.0034, 0.3226]], "relaxed_in": "r²SCAN", "starting_structure": "a guess, made by putting other elements into a structure that a learned potential had relaxed, and scaling its cell"}, "ground_state": {"method": "r²SCAN", "program": "dft", "energy_above_hull_meV_per_atom": 112}, "notes_on_the_results": {"notes": ["By their coarse meshes of k-points, the list's energies can be several meV off.", "Spins are opposed in half of the Fe2–Fe2 pairs at 2.77 Å and in none of the Fe1–Fe2 pairs at 2.88 Å. The spins form (1 1 −1) layers 1.5 to 1.9 Å apart, two up and two down.", "This is the lowest state found from 23 collinear starts. The list's distances and energies, per Fe, are from rougher runs with fewer k-points, on one structure close to the final one. With the two compared states relaxed and with the full k-points, this state lies 55 meV per Fe below the state whose large Fe spins are parallel. The list leaves out further states, from −5.3 up."]}}